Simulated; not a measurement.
{"formula": "RhPt", "space_group": "P4/mmm", "property": "plasma frequency and Fermi velocity", "method": {"name": "r²SCAN", "program": "The DFT code and BoltzTraP2 26.3.1", "known_error": "In our tests on 28 metals, its plasma frequencies missed the measured ones by 13% in the median and were mostly too high, most of all in the magnets Fe and FeSn, at 1.7 and 2.6 times the measured."}, "notes": ["The sums over the Fermi surface are at 300 K, without spin–orbit coupling. The plasma frequency is Drude's, unscreened. All electrons are taken to have one mean free path λ, which isn't calculated. Correlations that make electrons heavier are left out."], "caution": "Some of these results are doubtful; see the notes after them.", "values": {"plasma_frequency_eV": 8.93, "rms_fermi_velocity_1e5_m_per_s": 5.13, "resistivity_times_mean_free_path_1e-16_ohm_m2": 3.41, "lowest_plasma_frequency_eV": 8.84, "highest_plasma_frequency_eV": 9.1, "resistivity_times_mean_free_path_along_best_axis_1e-16_ohm_m2": 3.35, "resistivity_times_mean_free_path_along_worst_axis_1e-16_ohm_m2": 3.44}, "structure": {"cell": {"a": 2.739, "c": 3.863}, "sites": [["Rh", "1a", 0, 0, 0], ["Pt", "1d", 0.5, 0.5, 0.5]], "relaxed_in": "r²SCAN", "starting_structure": "a calculated one from the Alexandria database"}, "ground_state": {"method": "r²SCAN", "program": "dft", "energy_above_hull_meV_per_atom": 10, "magnetic_order": "none"}, "notes_on_the_results": {"notes": ["The plasma frequency is 8.84 eV in the ab plane and 9.10 along c, with a root mean square of 8.93. On their own k-mesh, these sums have 1.68 states per eV and atom at the Fermi level.", "The resistivity times λ is 3.44 × 10⁻¹⁶ Ω m² in the ab plane and 3.35 along c, with a harmonic mean of 3.41.", "A check of the slopes at some points suggests that the interpolation makes the plasma frequency about 3% too low.", "The remaining notes are on the crystal's structure and ground state.", "The crystal lies 10 meV per atom above another structure of this formula, one from Alexandria in space group I4_1/amd."]}, "run_times": {"this_property": ["r²SCAN single point with band energies, 13 runs (2 atoms, 1,372 k-points): from 6 s (bands at 320 k-points) to 17 s (bands at 2,625 k-points) on 4 vCPUs (AMD EPYC), summing to 2.6 min.", "BoltzTraP2, band interpolation and Boltzmann transport, 3 runs (2 atoms, 8 bands): from 19 s (224 irreducible k-points) to 27 s (1,443 irreducible k-points) on 4 vCPUs (AMD EPYC), summing to 65 s.", "BoltzTraP2, band interpolation and Boltzmann transport, 2 runs (2 atoms, 8 bands): 86 s (3,888 irreducible k-points) and 9.7 min (10,500 irreducible k-points) on 32 vCPUs (AMD EPYC).", "Together these used 6.2 vCPU-hours."]}}